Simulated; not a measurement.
{"film": "amorphous In–Zn oxide (In:Zn = 1:2)", "defect": "an oxygen vacancy", "method": "Plane-wave PAW DFT in VASP 6.6.1, with the potentials In_d, Ga_d_GW, Zn, O and H, at 450 eV, in a periodic amorphous cell of about 72 metal atoms, made self-consistent at the one k-point (¼, ¼, ¼). Each run begins with a rough one in PBEsol, which in a charged cell gives a BRMIX warning, as it starts from neutral atoms. Every run is a single point at a structure that r²SCAN relaxed in our DFT code, in a cell that a learned potential had quenched. A defect's structure is a minimum from a search about one site. It needn't be the lowest there, nor its charge the stable one. The cell has one defect for about 100 O, and a uniform background cancels any charge. Its O are matched to the perfect film's by the least movement, which also names any vacant site, and a distance from the defect is from the nearest of that site and its H. r²SCAN and LAK are meta-GGAs, and HSE06 is a screened hybrid. A shift is a core electron's binding energy, as XPS sees it, less its element's mean in the perfect cell. An initial-state shift has no hole, and is that of the depth of r²SCAN's 1s level, for the metals too. A shift with the hole comes from the cost in total energy of taking an electron from one atom's O 1s, In 3d, Ga 2p or Zn 2p shell and out of the cell, while the valence electrons relax, without spin, and the atoms and the other core electrons are held. That cost less the 1s level's depth is set against its mean over eight O, or two atoms of that metal, drawn at random from the perfect cell, and the difference is added to the initial-state shift. A defect's cell is aligned with the perfect one on the levels of the half of the atoms that lie furthest from the defect. The atoms described are any hydroxyl's O, the nearest metal to any H on metal and, where electrons are trapped, the nearby metal or pair of metals whose spheres gain most s electrons in r²SCAN. Beside an H, those must also match the metals that hold the electrons in our DFT code. If that leaves no O or no metal, the most changed one is added, which is that within 4 Å whose 1s level the defect moves most, up or down. In, Ga and Zn count as bonded to O within 2.65, 2.35 and 2.5 Å, and to H within 2.45, 2.2 and 2.25, and H to O within 1.3.", "film's_making": "The film is modelled by 7 cubic, periodic and stoichiometric cells of 156 atoms, with no surface and no hydrogen of their own. A learned potential cooled each from a melt, at 10 K/ps from 1,900 to 700 K, at no pressure. 1 more of this film's cells was dropped for beginning to crystallise. r²SCAN relaxed the cells to zero pressure, though a cube keeps a shear stress of about 1 GPa, and aged them: it put a vacancy (neutral, and +2) or a proton at each O, or a hydride beside each metal atom, relaxed, undid that and relaxed again, and kept any form that was over 0.04 eV lower with no O–O or metal–metal bond. A wider search can still find lower ones. A sputtered or ALD film isn't made so, and its structure may differ.", "known_errors": "An initial-state shift can have the wrong sign beside a defect: in our first 450 or so defects, r²SCAN's hole added 0.4 to 1.0 eV at a hydroxyl, and took 0.3 to 1.0 eV from a metal with trapped electrons, 0.2 ± 0.1 from a hydride's metal and 0.1 ± 0.2 from an O beside a vacancy. Beside a charged defect that was alone, with no free carriers, the shifts would be roughly 0.2 eV higher for each positive charge and lower for each negative one, which can be 100% of them, and that isn't added. The few drawn atoms leave the zero of the shifts with a hole unsure by about 0.04 eV, or 8% of a shift of 0.5 eV. In five defects' cells, a cutoff of 600 eV or four k-points moved r²SCAN's shifts by at most 0.01 eV, or 2% of their mean size. Between gases, such shifts were within about 5% of those of PySCF with all electrons, though each metal had only two or three gases. No larger cell was tried, and no second code has repeated a film.", "lab_check": "Against hydroxyls' measured O 1s shifts in eight crystalline hydroxides and oxyhydroxides, r²SCAN's were 14% (0.16 eV) off on average, mostly too small, which passes our bar of 25%. LAK's and HSE06's were 12% off. In amorphous InGaZnO₄, ZnGa₂O₄ and ZnAl₂O₄, seven separations of O 1s from a metal's line, less the same in that metal's own oxide, were 92% (0.23 eV) off in r²SCAN, which misses that bar, though the sources themselves scatter by 0.1 to 0.3 eV. The shifts of metal–metal bonds in GaSe and InSe had the right sign and were 33% too small, but are too few for a test. No shift at a vacancy or a hydride was checked.", "series": "XPS shifts: oxygen vacancies in amorphous In–Zn oxide (In:Zn = 1:2)", "cell": {"name": "cell 1, site 131", "atoms_with_no_defect": "In24 Zn48 O84", "side_Å": 12.46, "film's_density_g/cm³": 6.17}, "charge": "0", "metals_about_the_vacant_site_in_the_perfect_film": "In2Zn3", "atoms_within_4_Å_of_the_defect_or_described_below,_by_their_numbers_in_this_cell,_xyz_in_Å": "the vacant site: 0.00 0.00 0.00; Zn 55: -0.19 1.92 0.54; In 11: 0.38 0.62 -1.90; Zn 58: -2.04 -0.63 -0.23; In 8: 1.26 -1.78 -0.26; O 141: -0.85 -2.24 -0.51; O 147: -2.11 1.35 0.18; Zn 69: -0.58 -0.74 2.36; O 128: -0.07 1.16 2.37; O 94: 0.64 -2.19 1.84; O 127: 1.06 -1.50 -2.38; O 139: -1.69 -0.47 -2.51; O 109: 2.86 -0.89 0.72; Zn 62: 3.18 0.85 -0.21; O 134: -2.51 -1.18 1.79; O 105: 2.53 0.85 -1.99; O 120: -0.81 2.51 -2.36; Zn 35: -0.75 -2.36 -2.63; In 18: 1.93 1.45 2.99; O 133: 0.52 3.74 0.94; In 20: -2.82 2.18 -1.60; In 23: -0.79 -3.65 1.16; O 149: 3.06 2.07 1.33", "about_this_form": ["In r²SCAN this form's highest filled level lies over the conduction edge or within 0.3 eV of it, so in a larger cell the band may take its electrons."], "atoms": [{"line": "O 1s of atom 141", "is": "the most changed O within 4 Å", "neighbours_(and_how_many_O_each_metal_has)": "Zn at 2.02 Å (5 O), Zn at 2.13 Å (5 O), In at 2.17 Å (5 O), In at 2.19 Å (5 O)", "from_the_defect_Å": 2.45, "in_the_perfect_film": "Zn at 2.05 Å (4 O), In at 2.19 Å (5 O), In at 2.22 Å (6 O), In at 2.30 Å (5 O), Zn at 2.33 Å (5 O)", "moved_from_there_Å": 1.13, "initial-state_shift_in_r²SCAN_eV": 0.04, "of_which_the_change_from_the_perfect_film_eV": 0.31, "shift_with_the_hole_eV": {"r²SCAN": -0.18, "LAK": -0.2, "HSE06": -0.19}}, {"line": "In 3d of atom 11", "is": "a metal with a share of the trapped electrons", "neighbours": "O at 2.17, 2.19, 2.28, 2.28 and 2.41 Å; nearest metal Zn at 2.83 Å", "from_the_defect_Å": 2.04, "in_the_perfect_film": "O at 2.11, 2.17, 2.17, 2.18, 2.19 and 2.19 Å; nearest metal Zn at 3.02 Å", "moved_from_there_Å": 0.31, "s_electrons_gained_in_r²SCAN": 0.12, "initial-state_shift_in_r²SCAN_eV": 0.09, "of_which_the_change_from_the_perfect_film_eV": 0.47, "shift_with_the_hole_eV": {"r²SCAN": -0.64, "LAK": -0.65, "HSE06": -0.76}}], "other_atoms_within_4_Å": {"columns": "the atom (and its neighbours), its distance from the defect in Å, its initial-state shift in r²SCAN, and the change in that from the perfect film, in eV", "rows": ["Zn 55 (3 O, was 4 O) 2.00 0.59 0.18", "Zn 58 (5 O) 2.15 0.31 0.27", "In 8 (5 O, was 6 O) 2.19 0.12 0.35", "O 147 (InZn3) 2.51 0.55 0.19", "Zn 69 (4 O) 2.54 0.39 -0.13", "O 128 (In2Zn2) 2.64 0.22 -0.15", "O 94 (In3Zn) 2.93 0.37 -0.01", "O 127 (In2Zn2) 3.01 -0.49 0.12", "O 139 (In3Zn2, was In2Zn2) 3.06 -0.23 -0.02", "O 109 (In3Zn) 3.08 -0.29 0.12", "Zn 62 (4 O) 3.30 -0.25 0.08", "O 134 (InZn3) 3.30 0.05 -0.21", "O 105 (In2Zn) 3.33 -0.41 -0.04", "O 120 (In3Zn) 3.54 -0.01 -0.11", "Zn 35 (5 O, was 4 O) 3.62 -0.16 0.00", "In 18 (5 O) 3.84 0.16 -0.09", "O 133 (Zn4) 3.89 0.29 -0.13", "In 20 (5 O) 3.91 0.37 0.10", "In 23 (5 O) 3.91 -0.07 -0.06", "O 149 (InZn3) 3.93 0.19 -0.01"]}, "initial-state_shifts_in_r²SCAN_of_the_cell's_83_O": {"mean_change_from_the_perfect_film_of_the_12_within_4_Å_eV": 0.01, "greatest_eV": {"here": 0.58, "at_the_same_sites_in_the_perfect_film": 0.64}, "number_over_+0.8_eV": {"here": 0, "at_the_same_sites_in_the_perfect_film": 0}}, "mean_seconds_for_one_hole_on_16_vCPUs,_with_the_last_two_starting_from_r²SCAN's_orbitals": {"the start in PBEsol": 173, "r²SCAN": 264, "LAK": 290, "HSE06": 1627}, "run_times": ["r²SCAN ground state, with core levels and field gradients, in VASP, 2 runs (155 to 156 atoms): 376 to 585 s each on 16 vCPUs (AMD EPYC).", "single points with a core hole in r²SCAN, then LAK, then HSE06, in VASP, 2 runs (155 atoms): 2,233 to 2,479 s each on 16 vCPUs (AMD EPYC, Intel Xeon).", "LAK ground state, with core levels and field gradients, in VASP (155 atoms): 515 s on 16 vCPUs (AMD EPYC).", "HSE06 ground state, with core levels and field gradients, in VASP (155 atoms): 1,912 s on 16 vCPUs (Intel Xeon)."]}